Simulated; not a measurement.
{"formula": "LuAg5F8", "space_group": "I-4", "property": "spin–orbit splittings at the band edges", "method": {"name": "r²SCAN with spin–orbit coupling", "program": "dft", "known_error": "In our tests on 11 semiconductors with no atom heavier than tellurium, r²SCAN's split-off energies were typically 5% under the measured ones (in Carrier and Wei, arXiv:cond-mat/0403409), while its gaps are usually too narrow, and its spin splittings have had only one test against measurement (Sakano et al., arXiv:1205.3005)."}, "notes": ["The bands, and so the gap, were made self-consistent with spin–orbit coupling, with no atom moved.", "r²SCAN puts lutetium's filled 4f level too high, so it may form the valence top here or mix into it, where a real crystal's doesn't.", "Coordinates of k are in the reciprocal axes of the conventional cell.", "The remaining notes are on the crystal's structure and ground state.", "r²SCAN puts Cu's and Ag's filled d levels too high, so such a compound's gap is typically 1 to 2 eV too narrow, and can close."], "structure": {"cell": {"a": 7.179, "c": 7.266}, "sites": [["Ag", "2a", 0, 0, 0], ["Ag", "8g", 0.0917, 0.2511, 0.6674], ["Lu", "2c", 0, 0.5, 0.25], ["F", "8g", 0.0496, 0.3256, 0.9953], ["F", "8g", 0.0705, 0.2132, 0.3347]], "relaxed_in": "r²SCAN", "starting_structure": "a guess, made by putting other elements into another crystal's structure, and relaxing or resizing it with learned potentials"}, "values": {"r²SCAN_gap_without_the_coupling_eV": 1.1, "r²SCAN_gap_with_the_coupling_eV": 1.07, "valence_top_at": "near k = (0.5, 0.5, 0.08)", "conduction_bottom_at": "Γ", "valence_spin_splitting_meV": 1, "valence_spin_splitting_coefficient_α_eV_Å": "under 0.05", "conduction_spin_splitting_meV": 0, "conduction_spin_splitting_coefficient_α_eV_Å": "under 0.05"}, "ground_state": {"method": "r²SCAN", "program": "dft", "energy_above_hull_meV_per_atom": 11, "magnetic_order": "none"}, "notes_on_the_results": {"notes": ["Without the coupling, neither edge is a threefold level that lies clear of the other bands, so no split-off energy is given.", "Spins at the valence edge: the band's two branches lie within 1 meV of each other. Near the zone-boundary point k = (0.5, 0.5, 0) they have no splitting that is linear in k, or one with a coefficient under 0.05 eV Å. The fit gives about 0.038, which is too small to be resolved here.", "Spins at the conduction edge: the band's two branches lie within 1 meV of each other. Near Γ they have no splitting that is linear in k, or one with a coefficient under 0.05 eV Å."]}, "run_times": {"this_property": ["r²SCAN+SOC single point with band energies (14 atoms, 4×4×4 k-mesh, with a search for the band edges over many further k-points): 37 s on 16 vCPUs (Intel Xeon)."]}}